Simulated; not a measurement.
{"formula": "BaAu10In", "space_group": "Pmmm", "property": "electric field gradients and quadrupole couplings", "method": {"name": "r²SCAN", "program": "dft", "known_error": "These runs use's own PAW data, which differ from the ground state's."}, "notes": ["The gradients are for atoms at rest. Vzz is the tensor's principal value of largest size. A coupling is the size of eQVzz/h, for the isotope's tabulated quadrupole moment Q (Stone, IAEA, INDC(NDS)-0833, 2021). A site's number counts its element's sites in the structure's order.", "Spin–orbit coupling is left out, which can move the gradients at and beside Au and In. In our tests it moved some heavy elements' by next to nothing, and Bi's in Bi₂Se₃ by over half."], "caution": "Some of these results are doubtful; see the notes after them.", "values": {"sites": {"Ba": {"Vzz_1e21_V_per_m2": 7.27, "asymmetry": 0.69, "isotope": "137Ba", "quadrupole_coupling_size_MHz": 41.5, "highest_NQR_line_MHz": 22.3}, "Au1": {"Vzz_1e21_V_per_m2": 27.4, "asymmetry": 0.47, "Vzz_axis": "along b", "isotope": "197Au", "quadrupole_coupling_size_MHz": 362, "highest_NQR_line_MHz": 188}, "Au2": {"Vzz_1e21_V_per_m2": -27.7, "asymmetry": 0.25, "Vzz_axis": "along c", "isotope": "197Au", "quadrupole_coupling_size_MHz": 366, "highest_NQR_line_MHz": 185}, "Au3": {"Vzz_1e21_V_per_m2": -19.7, "asymmetry": 0.04, "Vzz_axis": "along a", "isotope": "197Au", "quadrupole_coupling_size_MHz": 261, "highest_NQR_line_MHz": 130}, "Au4": {"Vzz_1e21_V_per_m2": -22.4, "asymmetry": 0.62, "Vzz_axis": "along a", "isotope": "197Au", "quadrupole_coupling_size_MHz": 296, "highest_NQR_line_MHz": 157}, "Au5": {"Vzz_1e21_V_per_m2": 26.5, "asymmetry": 0.68, "Vzz_axis": "at 62° to its shortest bond (to Au)", "isotope": "197Au", "quadrupole_coupling_size_MHz": 351, "highest_NQR_line_MHz": 189}, "In": {"Vzz_1e21_V_per_m2": 16.2, "asymmetry": 0.56, "isotope": "115In", "quadrupole_coupling_size_MHz": 303, "highest_NQR_line_MHz": 49.2}}}, "structure": {"cell": {"a": 4.689, "b": 5.631, "c": 9.727}, "sites": [["Ba", "1a", 0, 0, 0], ["Au", "1d", 0.5, 0, 0.5], ["Au", "1f", 0.5, 0.5, 0], ["Au", "2q", 0, 0, 0.3459], ["Au", "2r", 0, 0.5, 0.2031], ["Au", "4v", 0.5, 0.2442, 0.2447], ["In", "1g", 0, 0.5, 0.5]], "relaxed_in": "r²SCAN", "starting_structure": "a calculated one from the Alexandria database"}, "ground_state": {"method": "r²SCAN", "program": "dft", "energy_above_hull_meV_per_atom": 38, "magnetic_order": "none"}, "notes_on_the_results": {"notes": ["By Löwdin's projections in the DFT code, Au1's d orbitals hold 9.75 electrons, and dxy + dx²−y² − (dxz + dyz)/2 − dz² is −0.05, with z along the axis of Vzz; Au2's d orbitals hold 9.74 electrons, and dxy + dx²−y² − (dxz + dyz)/2 − dz² is +0.04, with z along the axis of Vzz; Au5's d orbitals hold 9.73 electrons, and dxy + dx²−y² − (dxz + dyz)/2 − dz² is −0.03, with z along the axis of Vzz. These counts move charge from anions to cations, so they compare only between sites with like neighbours, and to about 0.03 electron. A positive imbalance makes Vzz more positive, but uneven p orbitals, which aren't counted, often outweigh it.", "The gradient at Au1, Au2, Au3, Au4 and Au5 is less sure than the known error says. Those of linear gold(I) were 11 to 38% too small, and those of square-planar gold(III) up to 1.9 mm/s off, most of all where the measured one is near zero.", "At Ba and In, a coarser mesh of k-points may change the gradient by up to a quarter, or by 0.04 × 10²¹ V/m² where it is small."]}, "run_times": {"this_property": ["r²SCAN single point with electric field gradients (12 atoms, 770 k-points): 3.3 min on 4 vCPUs (Intel Xeon).", "r²SCAN single point with electric field gradients on a coarser k-mesh as a check (12 atoms, 336 k-points): 67 s on 4 vCPUs (Intel Xeon).", "r²SCAN single point (12 atoms, 378 k-points): 24 s on 16 vCPUs (AMD EPYC).", "Together these used 24 vCPU-minutes."]}}